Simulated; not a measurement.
{"formula": "Mg6ZrS8", "space_group": "Fm-3m", "property": "lattice thermal conductivity", "of": {"temperature_K": 600}, "method": {"name": "the phonons' Boltzmann equation with three-phonon, four-phonon and isotope scattering, and wave-like tunnelling between branches, on forces from r²SCAN", "program": "The DFT code, phono3py 4.13 and FourPhonon 1.3, with our own scripts for the force constants", "known_error": "In our test of r²SCAN near 300 K on 7 crystals with such strongly damped phonons, it was typically a factor of 1.4 from the measured value, and mostly too low."}, "notes": ["The crystal is taken as perfectly ordered, and any mixing of its elements on one kind of site, as in a solid solution, would usually lower the conductivity, and greatly if their masses differ widely.", "The conductivity is a mean over directions, for the perfect lattice as it is at 0 K, whether or not that survives to this temperature.", "The force constants were fitted to the forces in 42 randomly displaced supercells, with Born charges found by perturbation theory with r²SCAN.", "The strongest bonds set the cubic forces' share, which says little of a loosely held atom.", "The carriers' medians are weighted by the heat that each mode carries, and that of the free path needn't be the product of the other two. These medians follow whichever modes still carry the heat, so more scattering can raise them.", "Branches are counted from the lowest at each wavevector.", "The phonons' mesh has 729 wavevectors, and a listed mode's share of the heat is that of all its equivalent wavevectors together. The modes nearest Γ also stand for the longer waves that the mesh misses, so their shares, and those of the lowest frequencies, depend on the mesh. The four-phonon rates are sampled at random, so the lifetime and share of a mode that is scattered mostly that way can be far off.", "Tunnelling between branches is in the conductivity, and is left out of the shares of the heat and of the medians.", "An element's sites are numbered in the order in which the structure lists them.", "Wavevectors q are in the reciprocal axes of the conventional cell.", "The remaining notes are on the crystal's structure and ground state.", "The gap in r²SCAN is typically 20 to 30% too narrow, by our tests."], "caution": "Some of these results are doubtful; see the notes after them.", "values": {"conductivity_W_per_m_K": 2.0, "isotopically_pure_conductivity_W_per_m_K": 2.0, "conductivity_in_100_nm_grains_W_per_m_K": 1.7, "frequency_below_which_heat_is_carried_in_100_nm_grains_cm-1": {"50%": 78, "90%": 259}, "percent_of_heat_by_the_lowest_three_branches_in_100_nm_grains": 57, "lattice_thermal_diffusivity_mm2_per_s": 0.92, "isochoric_heat_capacity_MJ_per_m3_K": 2.13, "heat_carriers": {"median_free_path_nm": 9.5, "median_speed_km_per_s": 3.3, "median_lifetime_ps": 2.5, "percent_of_heat_capacity_that_carries_half_the_heat": 0.64}, "frequency_below_which_heat_is_carried_cm-1": {"50%": 66, "90%": 238}, "percent_of_heat_by_frequency_cm-1": {"0 to 50": 39, "50 to 100": 26, "100 to 150": 10, "150 to 200": 9, "200 to 250": 7, "250 to 300": 4, "over 300": 5}, "percent_of_heat_by_branch": {"1": 16, "2": 27, "3": 23, "4": 1, "5": 3, "6": 1, "7 to 45": 29}, "modes_that_carry_the_most_heat": [{"branch": 3, "at": "q = (1/9, 1/9, 1/9)", "equivalent_wavevectors": 8, "frequency_cm-1": 41, "speed_km_per_s": 6.5, "lifetime_ps": 13, "percent_of_heat": 11.9}, {"branch": 1, "at": "q = (2/9, 0, 0)", "equivalent_wavevectors": 6, "frequency_cm-1": 28, "speed_km_per_s": 3.9, "lifetime_ps": 26, "percent_of_heat": 5.8}, {"branch": 2, "at": "q = (2/9, 0, 0)", "equivalent_wavevectors": 6, "frequency_cm-1": 28, "speed_km_per_s": 3.9, "lifetime_ps": 26, "percent_of_heat": 5.8}, {"branch": 2, "at": "q = (2/9, 2/9, 0)", "equivalent_wavevectors": 12, "frequency_cm-1": 40, "speed_km_per_s": 3.9, "lifetime_ps": 14, "percent_of_heat": 5.3}, {"branch": 2, "at": "q = (1/3, 1/9, 1/9)", "equivalent_wavevectors": 24, "frequency_cm-1": 45, "speed_km_per_s": 3.5, "lifetime_ps": 5.2, "percent_of_heat": 2.8}, {"branch": 3, "at": "q = (2/9, 2/9, 0)", "equivalent_wavevectors": 12, "frequency_cm-1": 64, "speed_km_per_s": 5.6, "lifetime_ps": 3.5, "percent_of_heat": 2.7}, {"branch": 3, "at": "q = (1/3, 1/9, 1/9)", "equivalent_wavevectors": 24, "frequency_cm-1": 72, "speed_km_per_s": 5.0, "lifetime_ps": 2.4, "percent_of_heat": 2.7}, {"branch": 2, "at": "q = (4/9, 2/9, 0)", "equivalent_wavevectors": 24, "frequency_cm-1": 61, "speed_km_per_s": 3.3, "lifetime_ps": 5.7, "percent_of_heat": 2.5}], "heat_capacity_weighted_anharmonic_linewidth_percent_of_frequency": 5.8, "that_linewidth_without_four_phonon_scattering_percent": 3.8, "cubic_forces_at_classical_thermal_displacements_percent_of_harmonic": 26, "four_phonon_percent_of_heat_carrying_phonons_scattering": 15, "tunnelling_percent_of_conductivity": 31}, "structure": {"cell": {"a": 10.441}, "sites": [["Mg", "24d", 0, 0.25, 0.25], ["Zr", "4a", 0, 0, 0], ["S", "8c", 0.25, 0.25, 0.25], ["S", "24e", 0.2457, 0, 0]], "relaxed_in": "r²SCAN", "starting_structure": "a calculated one, made by putting other elements into a structure from the Materials Project or the Crystallography Open Database and relaxing it with the learned potential PET-OMat"}, "ground_state": {"method": "r²SCAN", "program": "dft", "energy_above_hull_meV_per_atom": 17, "magnetic_order": "none"}, "notes_on_the_results": {"notes": ["The conductivity would be 16% higher without four-phonon scattering, and unchanged in the relaxation-time approximation.", "Our own correction for the longest sound waves, which phono3py's mesh samples poorly, gives 10% of the conductivity.", "The grains' walls are taken to scatter every phonon. The conductivity in grains includes 0.61 W/(m K) of tunnelling, which was calculated again with the walls' scattering added to the modes' widths.", "Tunnelling isn't calculated again for the mean values without four-phonon scattering and with one isotope of each element, but is held at 0.61 W/(m K).", "By the fitted force constants, the lowest optical mode at Γ is 99 cm⁻¹, with 56% of its kinetic energy on Zr, 27% on Mg and 17% on S (10% on S2); and the lowest mode of the waves that double the cell, at L, is 72 cm⁻¹, moving the atoms mostly across the wavevector, with 57% of its kinetic energy on Zr and 34% on S (31% on S2). A mode can be low because its atoms are heavy, so these shares needn't show which atom is held most loosely.", "At 600 K its phonons are strongly damped. Heat then also shifts their frequencies, which is left out, and can change the value by a third or more.", "A separate calculation of its harmonic spectrum, by frozen waves, found no imaginary mode at its own wavevectors."]}, "run_times": {"this_property": ["Drawing of randomly displaced supercells: 1 s on 4 vCPUs (AMD EPYC).", "r²SCAN single point, 46 runs: from 8 s (45 atoms, 9 k-points) to 23 s (75 atoms, 12 k-points) on 16 vCPUs (AMD EPYC), summing to 9.8 min.", "r²SCAN DFPT permittivity and Born charges with their ground state (15 atoms, 4×4×4 k-mesh, further k-points of its own for the field's response): 9 s on 16 vCPUs (AMD EPYC).", "phono3py and FourPhonon, phonon Boltzmann transport with three-phonon scattering and randomly sampled four-phonon processes, after a fit of force constants to given forces (15 atoms, 729 three-phonon q-points): 2.1 min on 16 vCPUs (AMD EPYC).", "Together these used 3.2 vCPU-hours."]}}